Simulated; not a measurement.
{"formula": "Mg5Ir2Cu", "space_group": "Pbam", "property": "electric field gradients and quadrupole couplings", "method": {"name": "r²SCAN", "program": "dft", "known_error": "These runs use's own PAW data, which differ from the ground state's."}, "notes": ["The gradients are for atoms at rest. Vzz is the tensor's principal value of largest size. A coupling is the size of eQVzz/h, for the isotope's tabulated quadrupole moment Q (Stone, IAEA, INDC(NDS)-0833, 2021). A site's number counts its element's sites in the structure's order.", "Spin–orbit coupling is left out, which can move the gradients at and beside Ir. In our tests it moved some heavy elements' by next to nothing, and Bi's in Bi₂Se₃ by over half."], "caution": "Some of these results are doubtful; see the notes after them.", "structure": {"cell": {"a": 5.528, "b": 10.801, "c": 4.281}, "sites": [["Mg", "2a", 0, 0, 0], ["Mg", "4g", 0.0973, 0.2637, 0], ["Mg", "4h", 0.1778, 0.6095, 0.5], ["Ir", "4h", 0.1742, 0.867, 0.5], ["Cu", "2c", 0, 0.5, 0]], "relaxed_in": "r²SCAN", "starting_structure": "a calculated one from the Alexandria database"}, "values": {"sites": {"Mg1": {"Vzz_1e21_V_per_m2": 1.75, "asymmetry": 0.51, "isotope": "25Mg", "quadrupole_coupling_size_MHz": 8.43, "highest_NQR_line_MHz": 2.42}, "Mg2": {"Vzz_1e21_V_per_m2": 1.64, "asymmetry": 0.48, "isotope": "25Mg", "quadrupole_coupling_size_MHz": 7.89, "highest_NQR_line_MHz": 2.27}, "Mg3": {"Vzz_1e21_V_per_m2": 1.57, "asymmetry": 0.23, "isotope": "25Mg", "quadrupole_coupling_size_MHz": 7.55, "highest_NQR_line_MHz": 2.24}, "Ir": {"Vzz_1e21_V_per_m2": -1.35, "asymmetry": 0.8, "Vzz_axis": "at 53° to its shortest bond (to Mg)", "isotope": "191Ir", "quadrupole_coupling_size_MHz": 26.6, "highest_NQR_line_MHz": 14.7}, "Cu": {"Vzz_1e21_V_per_m2": 3.14, "asymmetry": 0.16, "isotope": "63Cu", "quadrupole_coupling_size_MHz": 16.7, "highest_NQR_line_MHz": 8.39}}}, "ground_state": {"method": "r²SCAN", "program": "dft", "energy_above_hull_meV_per_atom": 100, "magnetic_order": "none"}, "notes_on_the_results": {"notes": ["At Ir, a coarser mesh of k-points changes the gradient by 13%.", "By Löwdin's projections in the DFT code, Ir's d orbitals hold 8.76 electrons, and dxy + dx²−y² − (dxz + dyz)/2 − dz² is +0.01, with z along the axis of Vzz. These counts move charge from anions to cations, so they compare only between sites with like neighbours, and to about 0.03 electron. A positive imbalance makes Vzz more positive, but uneven p orbitals, which aren't counted, often outweigh it.", "The gradient at Ir is less sure than the known error says.", "At Mg1, Mg2, Mg3 and Cu, a coarser mesh of k-points may change the gradient by up to a quarter, or by 0.04 × 10²¹ V/m² where it is small.", "Where the asymmetry is near 1, Vzz's sign and axis say little."]}, "run_times": {"this_property": ["r²SCAN single point with electric field gradients (16 atoms, 780 k-points): 1.8 min on 4 vCPUs (Intel Xeon).", "r²SCAN single point with electric field gradients on a coarser k-mesh as a check (16 atoms, 378 k-points): 78 s on 4 vCPUs (Intel Xeon).", "r²SCAN single point (16 atoms, 378 k-points): 9 s on 16 vCPUs (AMD EPYC).", "Together these used 15 vCPU-minutes."]}}